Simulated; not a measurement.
{"formula": "C10H8N2O3S", "space_group": "P-1", "property": "Bader charges", "method": {"name": "r²SCAN+rVV10, with Bader's analysis of the density", "program": "our DFT code", "known_error": "In our tests on over 100 crystals, our DFT code's and VASP's mean charges of an element differed by 0.01 e in the median, and by about 0.3 e at most, in perchlorates, where our DFT code's match a calculation with all the electrons."}, "notes": ["Sites are numbered by element in the order of the structure's list, and are given only where an element's atoms differ by 0.05 e or more.", "A Bader charge is not an oxidation state: in a salt it's usually smaller, and in an alloy it also counts how the atoms share the space.", "Our own script averages the atoms' charges, and gives any maximum of the density on a bond between two like atoms of a non-metal or metalloid to those atoms.", "The remaining notes are on the crystal's structure and ground state.", "In a crystal of molecules, the gap in r²SCAN+rVV10 was typically 35 to 45% narrower than by G₀W₀ in our tests."], "structure": {"cell": {"a": 6.081, "b": 6.791, "c": 11.423, "alpha": 100.63, "beta": 99.64, "gamma": 96.6}, "sites": [["C", "2i", 0.0046, 0.2418, 0.0278], ["C", "2i", 0.1375, 0.7577, 0.8886], ["C", "2i", 0.2355, 0.81, 0.4441], ["C", "2i", 0.2855, 0.7499, 0.1257], ["C", "2i", 0.3516, 0.749, 0.2553], ["C", "2i", 0.3654, 0.7522, 0.9277], ["C", "2i", 0.4152, 0.3104, 0.5677], ["C", "2i", 0.4416, 0.7487, 0.0488], ["C", "2i", 0.427, 0.7503, 0.5011], ["C", "2i", 0.4531, 0.312, 0.6911], ["H", "2i", 0.0643, 0.8641, 0.2865], ["H", "2i", 0.1065, 0.8612, 0.4916], ["H", "2i", 0.1822, 0.2373, 0.0577], ["H", "2i", 0.2639, 0.3606, 0.5259], ["H", "2i", 0.3328, 0.3638, 0.745], ["H", "2i", 0.381, 0.2485, 0.9152], ["H", "2i", 0.48, 0.7535, 0.8642], ["H", "2i", 0.4522, 0.7525, 0.5972], ["O", "2i", 0.0797, 0.5853, 0.6623], ["O", "2i", 0.1346, 0.9533, 0.7135], ["O", "2i", 0.2184, 0.2372, 0.2673], ["N", "2i", 0.0654, 0.7538, 0.0878], ["N", "2i", 0.2045, 0.8092, 0.3256], ["S", "2i", 0.0222, 0.7636, 0.7357]], "relaxed_in": "r²SCAN+rVV10", "starting_structure": "a measured one from the Crystallography Open Database"}, "values": {"mean_charges_e": {"C": 0.21, "H": 0.17, "O": -1.41, "N": -1.32, "S": 3.45}, "charges_of_unlike_sites_e": {"C1": 0.61, "C2": -0.18, "C3": 0.52, "C4": 0.58, "C5": 0.5, "C6": -0.02, "C7": -0.01, "C8": -0.02, "C9": 0.04, "C10": 0.05, "H1": 0.54, "H2": 0.13, "H3": 0.08, "H4": 0.12, "H5": 0.11, "H6": 0.1, "H7": 0.11, "H8": 0.15, "N1": -1.29, "N2": -1.35}, "mean_basin_volumes_Å3": {"C": 9.9, "H": 5.2, "O": 17.5, "N": 13.9, "S": 5.0}}, "ground_state": {"method": "r²SCAN+rVV10", "program": "our DFT code", "energy_above_hull_meV_per_atom": 236, "magnetic_order": "none"}, "notes_on_the_results": {"notes": ["The remaining notes are on the crystal's structure and ground state.", "Its volume ends 6% smaller than in the measured structure from which it began. The calculation leaves out thermal and zero-point expansion."]}, "run_times": {"this_property": ["Our DFT code, r²SCAN+rVV10 single point with Bader charges (48 atoms, 90 k-points): 27 s on 16 vCPUs (AMD EPYC)."]}}